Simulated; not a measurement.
{"formula": "Ba2LaSbO6", "space_group": "R-3", "property": "point defect", "of": {"defect": "Sb on La's site"}, "method": {"name": "HSE06 supercell at one k-point, with the atoms held where r²SCAN left them after a search in PBEsol, and corrected for its size", "program": "VASP 6.6.1, with our DFT code for the band gap and the permittivities, and pydefect 0.10.1 for the correction", "known_error": "This sort of defect wasn't checked systematically, but donors' levels deeper than 0.1 eV were 0.3 eV from measured ones on average, and anion vacancies' 0.5 eV."}, "notes": ["Charges from +2 to −4 were calculated, in a supercell of 60 atoms whose images lie 10.5 Å apart. There, at one mean-value k-point, away from Γ, VASP relaxed 20 defect structures with PBEsol, and then, with r²SCAN, the best at each charge that the defect held. A relaxation stops, often at its first step in the second functional, once it is predicted to gain under 4 meV more in the first or 8 meV in the second, and that gain is counted. One that runs out of steps may have up to 50 meV left. The size correction (after Kumagai and Oba) uses a static permittivity of 20 to 27 by axis.", "VASP then ran HSE06 on seven of the defect's structures and on the perfect cell, with the atoms held. Those are the states that were stable in r²SCAN or might become so, and the hybrid hasn't tested any other charge. The valence-band top is the perfect cell's highest level, moved by r²SCAN's step from its k-point to the true top, and the gap of 5.9 eV is HSE06's by our DFT code. These values leave out spin–orbit coupling, which hardly changes the ground state's gap.", "Only the nearest neighbours are listed, so longer bonds may be left out.", "The remaining notes are on the crystal's structure and ground state.", "The gap in r²SCAN is typically 20 to 30% too narrow, by our tests."], "caution": "Some of these results are doubtful; see the notes after them.", "values": {"host_band_gap_eV": 5.85, "stable_charges": [2, 0, -2, -4], "transition_levels": [{"charges": "+2/0", "above_valence_band_eV": 2.91, "below_conduction_band_eV": 2.94}, {"charges": "0/-2", "above_valence_band_eV": 4.24, "below_conduction_band_eV": 1.61}, {"charges": "-2/-4", "above_valence_band_eV": 4.32, "below_conduction_band_eV": 1.54}]}, "structure": {"cell": {"a": 6.14, "c": 14.852}, "sites": [["Ba", "6c", 0, 0, 0.2517], ["La", "3a", 0, 0, 0], ["Sb", "3b", 0, 0, 0.5], ["O", "18f", 0.031, 0.4669, 0.2441]], "relaxed_in": "r²SCAN", "starting_structure": "a calculated one from the Materials Project"}, "ground_state": {"method": "r²SCAN", "program": "our DFT code", "energy_above_hull_meV_per_atom": 0, "magnetic_order": "none"}, "notes_on_the_results": {"notes": ["As the Fermi level rises through the gap, the defect's charge goes from +2 to 0, then −2, then −4. (+2/0) lies 2.91 eV above the valence-band top and 2.94 eV below the conduction-band bottom. It takes more than one electron at once (negative U), and there the charge +1 lies 0.57 eV higher. (0/−2) lies 4.24 eV above the valence-band top and 1.61 eV below the conduction-band bottom. It takes more than one electron at once (negative U), and there the charge −1 lies 0.51 eV higher. (−2/−4) lies 4.32 eV above the valence-band top and 1.54 eV below the conduction-band bottom. It takes more than one electron at once (negative U), and there the charge −3 lies 0.58 eV higher.", "Counting from the valence-band top, the study from r²SCAN's energies, in the same gap, has (+2/0) at 2.93 eV; (0/−2) at 4.36 eV; (−2/−4) at 4.42 eV.", "At a charge of +2, it has 6 O at 2.04 Å, where La had 6 O at 2.37 Å. At a charge of 0, it has 6 O at 2.24 to 2.33 Å, where La had 6 O at 2.37 Å. At a charge of −2, it has 6 O at 1.91 to 2.50 Å, where La had 6 O at 2.37 Å. At a charge of −4, it has 5 O at 1.94 to 2.43 Å, where La had 6 O at 2.37 Å (of which 1 O is now 2.61 Å away).", "At a charge of −4 at least one starting structure didn't settle, or rearranged the whole cell, and is left out. Much of the conduction-band bottom lies on La, whose 4f levels r²SCAN misplaces, so the defect's levels are less sure than usual.", "HSE06 often makes so wide a gap too narrow, by a few tenths of an eV or, in the widest, by over 2 eV, so levels may lie further from one edge or both than is given, and one just inside the true gap may be missed."]}, "run_times": {"this_property": ["Our DFT code, r²SCAN single point (10 atoms, 4×4×4 k-mesh): 7 s on 4 vCPUs (AMD EPYC).", "Our DFT code, HSE06 single point with band energies (10 atoms, 3×3×3 k-mesh, bands at 1 k-point): 16 s on 16 vCPUs (AMD EPYC).", "Our DFT code, r²SCAN single point with band energies (10 atoms, 5×5×5 k-mesh, bands at 4 k-points): 10 s on 4 vCPUs (AMD EPYC).", "Our DFT code, r²SCAN DFPT Γ-point phonons, permittivity and Born charges with their ground state (10 atoms, 4×4×4 k-mesh, further k-points of its own for the field's response): 22 s on 16 vCPUs (AMD EPYC).", "pydefect, finite-size charge corrections, 29 runs: 1 to 3 s each on 4 vCPUs (AMD EPYC), summing to 62 s.", "Its runs, timed or not, include those on the perfect crystal, and the semilocal search for the defect's structures."]}}